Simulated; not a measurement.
{"formula": "YNiC2", "space_group": "Amm2", "property": "sound speeds, the Debye temperature, and rough estimates of the thermal conductivity", "method": {"name": "Christoffel's equation for sound, starting from the crystal as relaxed in LDA", "program": "dft", "run_in": "LDA", "by_quantity": ["Debye temperature, longitudinal speed of sound, transverse speed of sound: LDA, from the elastic constants"], "in_general": "The elastic constants, from strained cells in the ground state's own method, give the speeds and the Debye temperature. Cahill's model gives the conductivity of a glass, and Slack's formula a rough one for the crystal, with no scattering calculated and the anharmonicity guessed from Poisson's ratio. In our test on 51 measured crystals, with r²SCAN's elastic constants, Slack's was typically off by a factor of 2.6, either way. The ground state's own program gives the stresses. Our own scripts fit the elastic constants to them, and apply the published formulas."}, "values": {"longitudinal_sound_speed_of_a_polycrystal_in_km/s": 7.34, "shear_sound_speed_of_a_polycrystal_in_km/s": 4.25, "Debye_mean_of_the_sound_speeds_in_km/s": 4.68, "highest_sound_speed_in_any_direction_in_km/s": 8.54, "lowest_sound_speed_in_any_direction_in_km/s": 3.89, "acoustic_impedance_of_a_polycrystal_in_MRayl": 45.4, "Debye_temperature_from_the_elastic_constants_in_K": 617, "least_lattice_thermal_conductivity_at_300_K_by_Cahill's_model_in_W/(m_K)": 1.35, "lattice_thermal_conductivity_at_300_K_by_Slack's_formula_in_W/(m_K)": null}, "structure": {"cell": {"a": 3.528, "b": 4.446, "c": 5.874}, "sites": [["Y", "2a", 0, 0, 0], ["Ni", "2b", 0.5, 0, 0.3895], ["C", "4e", 0.5, 0.1534, 0.7004]], "relaxed_in": "LDA", "starting_structure": "a calculated one from the Materials Project"}, "notes_on_the_results": {"notes": ["Sound, from the elastic constants by the DFT code's LDA: in a polycrystal 7.34 km/s lengthwise and 4.25 in shear, from a bulk modulus of 184 GPa, a shear modulus of 112 GPa and a density of 6.19 g/cm³. Its acoustic impedance is 45.4 MRayl.", "The three waves' speeds in km/s are 6.17, 4.11 and 3.89 along a; 8.40, 4.92 and 3.89 along b; 7.73, 4.92 and 4.11 along c. Over all directions they range from 3.89 to 8.54.", "Debye temperature: 617 K, from a mean speed of 4.68 km/s, which is over the single crystal's directions and weights the slowest waves most.", "Cahill's model gives 1.35 W/(m K) at 300 K for the conductivity that its lattice would have as a glass, which is roughly the least that it could have.", "In LDA it is a metal, whose electrons carry and scatter heat, so Slack's estimate is left out."]}, "run_times": {"this_calculation": ["LDA relaxation in a fixed cell for the elastic constants, 6 runs (4 atoms, 8,400 k-points): from 60 s (5 steps) to 1.9 min (6 steps) on 16 vCPUs, summing to 8.1 min."]}}